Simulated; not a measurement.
{"formula": "V6NiGe", "space_group": "Pm-3", "property": "magnetic ground state among collinear orders", "method": {"name": "r²SCAN", "program": "dft", "known_error": "On metals of V to Ni other than oxides and halides in our tests, it told rightly whether a magnet has a net moment or is an antiferromagnet in 82 of 96, made strong magnets' net moments 14% too large on average, and gave moments to 13 of 22 that have no magnetic order. Its competing phases and elements may have used one too. Put on one zero, their energies agreed within 0.13 meV per atom in nine of ten, but about one magnetic run in fifty ended in another state."}, "notes": ["The moments are spins alone, and a site's is that within a sphere whose radius is about 0.4 of its atom's shortest bond.", "The polarisation is averaged over about 0.1 eV.", "Moments that are too large can reverse the polarisation's sign, as they do in iron.", "In our tests r²SCAN made most magnetic metals' net moments too large, a few by over half. A weak moment can be several times too large, and even a large one may not be real."], "caution": "Some of these results are doubtful; see the notes after them.", "values": {"magnetic_order": "ferromagnetic", "kind_of_order_is_decided_in_this_method": true, "net_moment_μB_per_formula_unit": 3.08, "magnetisation_T": 0.35, "site_moments_μB": {"V": 0.34, "Ni": 0.41}, "spin_polarisation_at_fermi_level_percent": 24, "list_of_orders": [{"order": "parallel spins", "energy_meV_per_magnetic_atom": 0}, {"order": "spins opposed in 1/3 of the V–V pairs at 2.29 Å, 2/3 at 2.40 Å and 2/3 at 2.87 Å (0.1 μB on Ni)", "energy_meV_per_magnetic_atom": 9.5}, {"order": "spins opposed in half of the V–V pairs at 2.29 Å, half at 2.40 Å and half at 2.87 Å (0.2 to 0.5 μB on only 2/3 of the V and 0.3 μB on Ni)", "energy_meV_per_magnetic_atom": 11.5}, {"order": "spins opposed in none of the V–V pairs at 2.29 Å, none at 2.40 Å and all at 2.87 Å (0.3 μB on only 2/3 of the V and no moment on Ni)", "energy_meV_per_magnetic_atom": 13.3}, {"order": "spins opposed in all of the V–V pairs at 2.29 Å, all at 2.40 Å and half at 2.87 Å (0.5 μB on V and no moment on Ni)", "energy_meV_per_magnetic_atom": 15.6}]}, "structure": {"cell": {"a": 4.692}, "sites": [["V", "6f", 0.2443, 0, 0.5], ["Ni", "1a", 0, 0, 0], ["Ge", "1b", 0.5, 0.5, 0.5]], "relaxed_in": "r²SCAN", "starting_structure": "a calculated one from the Open Quantum Materials Database"}, "ground_state": {"method": "r²SCAN", "program": "dft", "energy_above_hull_meV_per_atom": 32}, "notes_on_the_results": {"notes": ["By their coarse meshes of k-points, the list's energies can be several meV off.", "DFT often gives a metal weak moments that the real one lacks, so this one's may not be real.", "This is the lowest state found from 11 collinear starts. The list's distances and energies, per V or Ni atom, are from rougher runs with fewer k-points, on the structure relaxed from parallel spins. With the two compared states relaxed and with the full k-points, the best other state lies 9.5 meV per V or Ni atom higher. The list leaves out further states, from +14.9 up."]}}